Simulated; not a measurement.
{"molecule": "ZnClBr", "what": "The cross section and rate for the ionisation of bromochlorozinc by electrons, with its polarisability, in the gas", "formula": "BrClZn", "about": "Each species is calculated as one molecule in vacuum, in its lowest form found. Molecules are chosen to fill series, and some have never been made.", "series": ["The ions of MClBr, in the gas", "The ions of ZnBrX, in the gas", "The ions of ZnClX, in the gas", "The ions of ZnCl₂₋ₙBrₙ, in the gas"], "method": {"structure": "The lowest form found of the neutral, a singlet, from starts that the learned potential OrbMol-v2 proposed. It was relaxed in ωB97X-D3(BJ), in PySCF.", "cross_section": "The binary-encounter-Bethe (BEB) model of Kim and Rudd (Phys. Rev. A 50, 3954), a formula with no fitted constant, on the binding and kinetic energies of Hartree–Fock orbitals from PySCF 2.15.1. Those are in def2-TZVP. The level with the largest share (94%) of the orbital that ωB97X-D3(BJ)'s ion lacks is moved to ωB97M-V's vertical ionisation energy, as is any that lies above that, and the others keep Hartree–Fock's energies, which are often too deep. The rates depend strongly on those levels, so they're rougher than the peak. It's the total over all the ions that a collision gives, but leaves out excitation followed by autoionisation. Orbitals of like energies are listed together. Atoms beyond Ne have that basis uncontracted, and SBKJC core potentials, after Huo and Kim (Chem. Phys. Lett. 319, 576). Ionisation from those cores is left out.", "on_G₀W₀'s_levels": "The same sum, on ωB97X-D3(BJ)'s orbitals in that basis, with their binding energies from PySCF's G₀W₀ (density-fitted, by analytic continuation), and with no level moved. Each estimates a band of the photoelectron spectrum, without spin–orbit coupling, though beyond about 20 eV a real band often breaks up into satellites. Levels that DFT puts deeper than 40 eV only keep DFT's energies, and are marked so. A level's make-up is Löwdin's, in the free atoms' orbitals.", "dipole_and_polarisability": "ωB97M-V without its VV10 term, in PySCF, with all electrons in x2c-TZVPPall and diffuse functions. The polarisability is the electronic part alone, from the dipole in small static fields."}, "checks_against_measurements": ["On 13 measured peak cross sections of main-group molecules (etchants, CO2 and halides of Si, Ga, Ge and Sn), BEB on Hartree–Fock's levels is off by a mean of 1.54 Å² (20.6%), and it misses the limits that were set beforehand (20% in values, 50% in their differences, and 85% of those with the right sign). Its mean signed error is -9.8%, and its largest is 3.71 Å². Its differences between related molecules are 38% off, and 10 of the 11 that are clearly not zero have the right sign. On those 13, BEB on G₀W₀'s levels is off by 22.7%, and misses the limits too. On 7 more (alcohols, oxides of nitrogen and C2H2), which are too few to judge, the two are off by 12.5% and 20.6%, or 16.1% and 19.5% with a rough value for SiMe4.", "The rates, and the cross sections away from the peak, aren't checked.", "On 240 measured photoelectron bands up to 20 eV, of 50 small closed-shell molecules with no metal (matched in order), G₀W₀ is off by a mean of 0.24 eV (1.6%) and at most 1.0 eV, which passes the limit of 3% that was set beforehand. On 58 measured first bands of closed shells, many with heavy atoms, G₀W₀ is off by a mean of 0.15 eV (1.3%) and at most 0.5 eV, which passes the limit of 3% that was set beforehand. Radicals' aren't checked.", "On 16 measured polarisabilities (of hydrides, halides, three metallocenes and OsO4), ωB97M-V is off by a mean of 0.31 Å³ (3.6%), which passes the limit of 6% that was set beforehand, as do its trends. It had no case like this one, so this counts as unchecked."], "vertical_ionisation_energy_eV": {"ωB97M-V": 11.04, "PBE0-D3(BJ)": 10.79, "r²SCAN-D4": 10.61, "B2GP-PLYP-D3(BJ)": 11.06, "CCSD(T)": 11.1}, "Hartree–Fock_orbitals_[binding_eV,kinetic_eV,electrons]": [[11.6, 21.1, 4, "moved to the ionisation energy"], [12.6, 24.0, 4], [12.9, 21.4, 2], [14.2, 30.9, 2], [23.3, 271.8, 2], [23.7, 300.9, 8], [28.0, 19.4, 2], [29.3, 24.9, 2], [108.3, 151.1, 6], [160.5, 79.1, 2]], "BEB_cross_section_Å²": {"12 eV": 0.25, "15 eV": 1.67, "20 eV": 4.11, "30 eV": 7.01, "50 eV": 9.27, "70 eV": 9.63, "100 eV": 9.26, "200 eV": 7.36, "500 eV": 4.47, "1000 eV": 2.79}, "its_peak": {"eV": 69, "Å²": 9.63}, "BEB_rate_coefficient_for_Maxwellian_electrons_m³_per_s": {"kT = 2 eV": {"value": 2.2e-16, "with_the_methods'_highest_and_lowest_ionisation_energies": [2.1e-16, 2.7e-16]}, "kT = 3 eV": {"value": 2e-15, "with_the_methods'_highest_and_lowest_ionisation_energies": [2e-15, 2.3e-15]}, "kT = 5 eV": {"value": 1.4e-14, "with_the_methods'_highest_and_lowest_ionisation_energies": [1.4e-14, 1.5e-14]}, "kT = 10 eV": {"value": 7.1e-14, "with_the_methods'_highest_and_lowest_ionisation_energies": [7.1e-14, 7.5e-14]}}, "on_G₀W₀'s_levels": {"G₀W₀_levels_[binding_eV,kinetic_eV,electrons,make-up]": [[11.2, 26.2, 4, "88% Br 4p"], [12.1, 24.5, 4, "87% Cl 3p"], [12.6, 22.4, 2, "61% Br 4p, 33% Cl 3p"], [13.7, 43.5, 2, "47% Cl 3p, 24% Zn 4s"], [18.7, 267.0, 2, "88% Zn 3d"], [18.9, 300.5, 8, "99% Zn 3d"], [24.3, 15.3, 2, "86% Br 4s"], [25.1, 20.3, 2, "81% Cl 3s"], [92.3, 150.4, 6, "100% Zn 3p", "DFT's"], [139.6, 78.7, 2, "100% Zn 3s", "DFT's"]], "BEB_cross_section_Å²": {"12 eV": 0.185, "15 eV": 1.73, "20 eV": 4.14, "30 eV": 7.31, "50 eV": 9.76, "70 eV": 10.2, "100 eV": 9.87, "200 eV": 7.96, "500 eV": 4.9, "1000 eV": 3.07}, "its_peak": {"eV": 71, "Å²": 10.2}, "BEB_rate_coefficient_for_Maxwellian_electrons_m³_per_s": {"kT = 2 eV": 2.2e-16, "kT = 3 eV": 2.1e-15, "kT = 5 eV": 1.4e-14, "kT = 10 eV": 7.4e-14}, "agreement": "Its first level, at 11.18 eV, is within 1% of ωB97M-V's vertical ionisation energy without its spin–orbit shift. Its peak is 6% above that on Hartree–Fock's levels, and its rate at kT = 3 eV is 1% above theirs."}, "in_ωB97M-V": {"dipole_moment_D": 0.32, "mean_polarisability_Å³": 8.83}, "atoms_in_ωB97X-D3(BJ)_Å": "Zn 0.000 0.000 0.000; Cl 1.951 -0.172 0.720; Br -2.073 0.194 -0.758", "run_times": ["ωB97X-D3(BJ) relaxations of a neutral species, with its vibrations, and its single points in four functionals and with spin–orbit coupling, and its ions at that structure, its Hartree–Fock orbitals and its dipole in small fields, in PySCF (3 atoms): 178 s on 4 vCPUs (AMD EPYC).", "ωB97X-D3(BJ) single points of a neutral and its cation, with the neutral's Hartree–Fock orbitals and G0W0 levels, in PySCF (3 atoms): 53 s on 4 vCPUs (AMD EPYC)."]}